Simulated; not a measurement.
{"formula": "Zr2N2Se", "space_group": "P6_3/mmc", "property": "point defect", "of": {"defect": "Al on Zr's site"}, "method": {"name": "r²SCAN supercell at one k-point, searched from several starting structures in PBEsol, corrected for its size, and set against HSE06's band edges", "program": "VASP 6.6.1, with our DFT code for the band edges and the permittivity, and pydefect 0.10.1 for the correction", "known_error": "Twenty-four acceptors' levels were 0.26 eV from measured ones on average, and mostly too deep; formation energies were 0.5 eV off for Schottky and Frenkel pairs, nearly all in halides, and a like calculation of neutral oxygen vacancies was 0.8 eV off."}, "notes": ["Charges from +1 to −1 were calculated, in a supercell of 70 atoms whose images lie 9.7 Å apart. There, at one mean-value k-point, away from Γ, VASP relaxed nine defect structures with PBEsol, and then, with r²SCAN, the best at each charge that the defect held. A relaxation stops, often at its first step in the second functional, once it is predicted to gain under 4 meV more in the first or 8 meV in the second, and that gain is counted. One that runs out of steps may have up to 50 meV left. The size correction (after Kumagai and Oba) uses a static permittivity of 21 to 28 by axis.", "N₂ is taken as no richer than at 1000 K and 1 bar, and all else is at 0 K.", "Only the nearest neighbours are listed, so longer bonds may be left out."], "caution": "Some of these results are doubtful; see the notes after them.", "structure": {"cell": {"a": 3.653, "c": 13.259}, "sites": [["Zr", "4f", "1/3", "2/3", 0.0982], ["N", "4f", "1/3", "2/3", 0.5658], ["Se", "2b", 0, 0, 0.25]], "relaxed_in": "r²SCAN", "starting_structure": "a calculated one from the Materials Project"}, "values": {"host_band_gap_eV": 1.16, "stable_charges": [0, -1], "transition_levels": [{"charges": "0/-1", "above_valence_band_eV": 0.01, "below_conduction_band_eV": 1.14, "kind": "shallow acceptor"}], "formation_energy_with_fermi_level_at_valence_band_top_eV": {"0": 2.75, "-1": 2.77}, "formation_energy_with_fermi_level_in_mid_gap_eV": 2.19, "growth_for_these_energies": {"favours_the_defect": "most", "chemical_potentials_from_elements_at_0_K_eV": {"Al": -2.23, "Zr": -3.36}, "in_equilibrium_with": ["N₂ gas at 1000 K and 1 bar", "solid ZrSe₂ from the Materials Project", "solid AlN from the Materials Project"]}}, "ground_state": {"method": "r²SCAN", "program": "our DFT code", "energy_above_hull_meV_per_atom": 0, "magnetic_order": "none"}, "notes_on_the_results": {"notes": ["Aligned by the mean electrostatic potential, HSE06's valence-band top lies 0.34 eV below r²SCAN's, and its conduction-band bottom 0.15 eV above r²SCAN's, whose gap is 0.67 eV with the supercell's settings. Unless it is said below, a deep level stays put while those edges move, so its depth changes by that edge's shift.", "The level (0/−1) is shallow: no deeper state of its hole was found by a search that began in PBEsol, and a hydrogen-like model with a calculated band mass of 0.47 free-electron masses binds it by roughly 0.012 eV.", "At a charge of −1, it has 4 N at 1.94 to 1.97 Å, where Zr had 4 N at 2.16 Å and 3 Se at 2.92 Å (of which 3 Se are now 3.25 Å away), and lies 0.4 Å off the site.", "With the Fermi level at the valence-band top, the formation energy is 3.80 eV at a charge of +1. By these runs that charge is never stable, and in a larger cell the defect may not keep it.", "The remaining notes are on the crystal's structure and ground state.", "Learned potentials relaxed some other structures of this formula and put them higher, and DFT didn't calculate them, so one may still be lower.", "At its size, the gap in r²SCAN is typically 20 to 40% too narrow, by our tests, and can be under half the real one."]}, "run_times": {"this_property": ["Our DFT code, r²SCAN single point (10 atoms, 98 k-points): 6 s on 4 vCPUs (Intel Xeon Platinum 8488C).", "Our DFT code, HSE06 single point with band energies (10 atoms, 128 k-points, bands at 1 k-point): 42 s on 16 vCPUs (Intel Xeon).", "Our DFT code, r²SCAN single point with band energies (10 atoms, 192 k-points, bands at 4 k-points): 6 s on 4 vCPUs (Intel Xeon).", "Our DFT code, r²SCAN DFPT Γ-point phonons, permittivity and Born charges with their ground state (10 atoms, 128 k-points, further k-points of its own for the field's response): 19 s on 16 vCPUs (AMD EPYC).", "pydefect, finite-size charge corrections, 9 runs: 2 to 3 s each on 4 vCPUs (AMD EPYC), summing to 21 s.", "Its runs, timed or not, include those on the perfect crystal, and any on an element, but not those behind its hull of competing phases."]}}